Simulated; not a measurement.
{"material": "Cu₃Au(111) on SiO₂(001) (α-cristobalite structure)", "family": "metal films on oxides and halides", "design": {"metal": "Cu3Au(111)", "substrate": "cristobalite-SiO2(001)"}, "interface": "Cu₃Au(111) on SiO₂(001) (α-cristobalite structure)", "metal_structure": "L1₂", "model": "A clean film on a clean face, at 0 K. It is strained to a common cell with at least six of its atoms to a layer, and never to a smaller one or a multiple of that, even where the two lattices match, so it usually meets the face at many different sites. The work of adhesion is the work to part them, or twice the metal's surface energy if that is less. The contact angle follows from it by the Young–Dupré equation.", "method": "r²SCAN+rVV10 with PAW at 450 eV, in the DFT code. The learned potential PET-MAD searched for the face's reconstruction and the film's placing, and DFT relaxed the lowest that it found, with the ceramic's lower half held and the film's outer layers rigid. There is no dipole correction. The ceramic's surface energy is that of the lowest reconstruction that PET-MAD found in short searches of the face's smallest cell and of larger ones, by r²SCAN+rVV10, with its own PAW datasets and a smooth cutoff centred on 540 eV. It was relaxed on the slab's top, and the underside's share was taken off, so that the value is for a slab with it on both faces. A longer search might lower it. Each material's crystal, the ceramic's surface energy, the metal's and an insulator's band edges were calculated once beforehand, and aren't among this design's timed runs. The crystals and edges are from the DFT code, and a surface energy whose method isn't given above is from the DFT code.", "check_against_measurements": {"summary": "The work of adhesion was compared with published wetting, mostly read at second hand (Harding 1970, Ogino 1973, Li 1992, Gladkikh 2015, and others). Nearly all is of liquid drops, whose works were divided by 0.78, the median ratio of the liquids' measured tensions to the calculated surface energies. On 46 pairs, changes were 0.73 J/m² off, against 0.84 for predicting none, but changes of substrate alone were no better than predicting none, and Fe, Co and Ni on silica came out about 1 J/m² too low. So the least change is supported only for a change of metal. A single contact angle, fitted to all pairs, does better, at 0.60. Pairs that reacted in the laboratory were left out, though some are allowed here, such as Ti on MgO. The angle was not scored, and the height and the barrier are unchecked. Three pairs that were found later, on Y₂O₃ and BaTiO₃, were missed by 0.4 to 0.6 J/m², and leave those figures nearly as they are. Only 16 of the listed crystals were compared, so the rest are unchecked, as are films of Sb, Bi and compounds.", "properties": {"work of adhesion": {"bar": "missed, with an error in a change of 0.73 J/m² where at most 0.45 was allowed, and 73% of signs right where 80% were needed", "least_change_taken_as_resolved": "0.8 J/m²"}}, "failed": {"a work of adhesion's change between two substrates": "an error in a change of 0.68 J/m², against a bar of 0.45 and 0.60 for predicting no change"}}, "warnings": ["The film is perfectly ordered, and none of its elements is let gather at a face. Its contact angle is only formal."], "caution": "Some of these results are doubtful; see the notes after them.", "work_of_adhesion_J_per_m2": null, "work_to_part_J_per_m2": null, "work_to_part_before_sides_relax_J_per_m2": null, "work_to_part_by_PET_MAD_J_per_m2": null, "given_back_as_sides_relax_J_per_m2": null, "contact_angle_degrees": null, "metal_surface_energy_J_per_m2": 1.63, "ceramic_surface_energy_mean_of_both_faces_J_per_m2": 0.92, "first_layer_above_highest_ceramic_atom_angstrom": 1.59, "first_layer_to_nearest_ceramic_atom": {"Au–O": {"least_angstrom": 2.76, "mean_angstrom": 2.89, "film_atoms": 2, "film_atoms_near_the_least": 2, "near_means_within_angstrom": 0.35}, "Au–Si": {"least_angstrom": 2.38, "mean_angstrom": 2.72, "film_atoms": 2, "film_atoms_near_the_least": 1, "near_means_within_angstrom": 0.35}, "Cu–O": {"least_angstrom": 1.99, "mean_angstrom": 2.28, "film_atoms": 6, "film_atoms_near_the_least": 4, "near_means_within_angstrom": 0.35}, "Cu–Si": {"least_angstrom": 2.3, "mean_angstrom": 2.84, "film_atoms": 6, "film_atoms_near_the_least": 1, "near_means_within_angstrom": 0.35}}, "in_the_top_angstrom_of_a_cell_of_the_bare_face": "2 O and 1 Si, for the reconstruction under the film", "area_angstrom2": 48.0, "film_principal_strains": [0.076, -0.0681], "angle_as_laid_between_film_shortest_in_plane_bond_and_face_shortest_repeat_degrees": 0.0, "k_mesh": [5, 3, 1], "electron_barrier_with_HSE06_edges_eV": 3.56, "ceramic_HSE06_gap_on_its_mesh_eV": 7.63, "barrier_range_over_the_middle_atoms_eV": 0.23, "barrier_definition": "The bulk's HSE06 conduction edge, lined up on the electrostatic potential at the slab's middle atoms, less the slab's r²SCAN+rVV10 Fermi level. The range is the span of those atoms' line-ups. That span is between single sites of a thin, relaxed slab, and isn't the mean's error. In 173 test designs the innermost atoms alone moved the mean by at most about 0.25 eV.", "bulk_HSE06_and_r2SCAN_edges_seconds_on_16_CPUs": 22, "crystals": ["SiO₂ is indexed in P41212, with a = 4.897 Å, c = 6.746 Å, as DFT relaxed it. It started from the Crystallography Open Database's entry 9009686, which PET-MAD relaxed first.", "Cu₃Au is indexed in Pm-3m, with a = 3.716 Å, as DFT relaxed it. It started from the Crystallography Open Database's entry 9013496, which PET-MAD relaxed first."], "structure_relaxed_by_PET_MAD": {"cell_angstrom": [[4.897, 0.0, 0.0], [0.0, 9.794, 0.0], [0.0, 0.0, 31.904]], "elements": ["O", "O", "Si", "Si", "O", "O", "O", "O", "Si", "Si", "O", "O", "O", "O", "Si", "Si", "O", "O", "O", "O", "Si", "Si", "O", "O", "O", "O", "Si", "Si", "O", "O", "O", "O", "Si", "Si", "O", "O", "O", "O", "Si", "Si", "O", "O", "O", "O", "Si", "Si", "O", "O", "Cu", "Cu", "Cu", "Cu", "Cu", "Cu", "Au", "Au", "Cu", "Cu", "Cu", "Cu", "Cu", "Cu", "Au", "Au", "Cu", "Cu", "Cu", "Cu", "Cu", "Cu", "Au", "Au", "Cu", "Cu", "Cu", "Cu", "Cu", "Cu", "Au", "Au"], "positions_angstrom": [[1.147, 1.602, 5.5], [1.147, 6.499, 5.5], [1.541, 2.886, 6.191], [1.541, 7.783, 6.191], [3.012, 3.51, 6.319], [3.012, 8.407, 6.319], [0.602, 3.776, 7.143], [0.602, 8.673, 7.143], [3.949, 3.969, 7.555], [3.949, 8.866, 7.555], [3.718, 0.605, 7.981], [3.718, 5.502, 7.981], [3.603, 3.058, 8.854], [3.603, 7.955, 8.854], [3.369, 1.516, 9.265], [3.369, 6.412, 9.265], [1.819, 1.313, 9.672], [1.819, 6.21, 9.672], [4.269, 1.137, 10.552], [4.269, 6.034, 10.552], [0.919, 0.921, 10.955], [0.919, 5.818, 10.955], [1.147, 4.272, 11.356], [1.147, 9.169, 11.356], [1.286, 1.828, 12.242], [1.269, 6.722, 12.246], [1.508, 3.372, 12.651], [1.486, 8.267, 12.656], [3.042, 3.591, 13.101], [3.021, 8.469, 13.102], [0.598, 3.759, 13.928], [0.57, 8.651, 13.93], [3.96, 3.955, 14.375], [3.93, 8.85, 14.376], [3.668, 0.592, 14.794], [3.717, 5.488, 14.822], [3.65, 3.039, 15.669], [3.603, 7.938, 15.673], [3.418, 1.506, 16.1], [3.378, 6.405, 16.102], [1.917, 1.34, 16.658], [1.851, 6.19, 16.588], [4.385, 1.049, 17.311], [4.298, 6.003, 17.383], [0.994, 0.863, 17.896], [0.938, 5.665, 17.812], [1.155, 4.129, 18.251], [1.241, 9.117, 18.354], [7.397, 8.911, 19.889], [4.872, 13.744, 19.918], [6.129, 11.485, 20.049], [3.734, 16.058, 19.96], [4.935, 8.892, 19.953], [7.355, 13.79, 19.858], [3.672, 11.31, 19.925], [6.194, 16.354, 20.011], [4.893, 10.487, 22.125], [7.389, 15.364, 22.119], [3.683, 13.013, 21.971], [6.135, 8.002, 22.193], [7.357, 10.478, 22.111], [4.935, 15.38, 22.13], [6.136, 12.938, 22.163], [3.683, 8.036, 22.019], [7.365, 12.009, 24.258], [4.916, 16.906, 24.258], [3.692, 9.561, 24.258], [6.14, 14.458, 24.258], [4.916, 12.009, 24.258], [7.365, 16.906, 24.258], [6.14, 9.561, 24.258], [3.692, 14.458, 24.258], [7.365, 8.745, 26.404], [4.916, 13.642, 26.404], [6.14, 11.193, 26.404], [3.692, 16.09, 26.404], [4.916, 8.745, 26.404], [7.365, 13.642, 26.404], [3.692, 11.193, 26.404], [6.14, 16.09, 26.404]]}, "structure_relaxed_by_DFT": {"cell_angstrom": [[4.897, 0.0, 0.0], [0.0, 9.794, 0.0], [0.0, 0.0, 31.904]], "elements": ["O", "O", "Si", "Si", "O", "O", "O", "O", "Si", "Si", "O", "O", "O", "O", "Si", "Si", "O", "O", "O", "O", "Si", "Si", "O", "O", "O", "O", "Si", "Si", "O", "O", "O", "O", "Si", "Si", "O", "O", "O", "O", "Si", "Si", "O", "O", "O", "O", "Si", "Si", "O", "O", "Cu", "Cu", "Cu", "Cu", "Cu", "Cu", "Au", "Au", "Cu", "Cu", "Cu", "Cu", "Cu", "Cu", "Au", "Au", "Cu", "Cu", "Cu", "Cu", "Cu", "Cu", "Au", "Au", "Cu", "Cu", "Cu", "Cu", "Cu", "Cu", "Au", "Au"], "positions_angstrom": [[1.147, 1.602, 5.5], [1.147, 6.499, 5.5], [1.541, 2.886, 6.191], [1.541, 7.783, 6.191], [3.012, 3.51, 6.319], [3.012, 8.407, 6.319], [0.602, 3.776, 7.143], [0.602, 8.673, 7.143], [3.949, 3.969, 7.555], [3.949, 8.866, 7.555], [3.718, 0.605, 7.981], [3.718, 5.502, 7.981], [3.603, 3.058, 8.854], [3.603, 7.955, 8.854], [3.369, 1.516, 9.265], [3.369, 6.412, 9.265], [1.819, 1.313, 9.672], [1.819, 6.21, 9.672], [4.269, 1.137, 10.552], [4.269, 6.034, 10.552], [0.919, 0.921, 10.955], [0.919, 5.818, 10.955], [1.147, 4.272, 11.356], [1.147, 9.169, 11.356], [1.294, 1.828, 12.236], [1.274, 6.722, 12.241], [1.522, 3.372, 12.65], [1.499, 8.266, 12.656], [3.064, 3.591, 13.068], [3.041, 8.462, 13.078], [0.616, 3.756, 13.927], [0.587, 8.653, 13.93], [3.97, 3.959, 14.356], [3.94, 8.85, 14.364], [3.674, 0.597, 14.754], [3.734, 5.499, 14.777], [3.625, 3.044, 15.637], [3.597, 7.937, 15.653], [3.403, 1.505, 16.066], [3.392, 6.394, 16.079], [1.899, 1.315, 16.597], [1.869, 6.15, 16.551], [4.372, 1.069, 17.272], [4.326, 5.997, 17.341], [0.986, 0.88, 17.869], [0.964, 5.667, 17.81], [1.151, 4.111, 18.225], [1.201, 9.118, 18.31], [7.356, 8.994, 19.851], [4.876, 13.781, 19.876], [6.146, 11.489, 20.009], [3.757, 16.079, 19.933], [4.89, 8.898, 19.88], [7.364, 13.828, 19.803], [3.692, 11.362, 19.901], [6.215, 16.387, 19.975], [4.908, 10.484, 22.063], [7.381, 15.387, 22.072], [3.68, 13.044, 21.936], [6.113, 8.046, 22.128], [7.365, 10.5, 22.063], [4.942, 15.401, 22.078], [6.134, 12.962, 22.095], [3.661, 8.042, 21.958], [7.362, 12.027, 24.195], [4.914, 16.924, 24.195], [3.689, 9.578, 24.195], [6.138, 14.475, 24.195], [4.914, 12.027, 24.195], [7.362, 16.924, 24.195], [6.138, 9.578, 24.195], [3.689, 14.475, 24.195], [7.362, 8.762, 26.34], [4.914, 13.659, 26.34], [6.138, 11.211, 26.34], [3.689, 16.108, 26.34], [4.914, 8.762, 26.34], [7.362, 13.659, 26.34], [3.689, 11.211, 26.34], [6.138, 16.108, 26.34]]}, "notes_on_the_results": {"warnings": ["To fit the cell, the film is strained by over 7% in one direction, far more than a thick film would hold.", "The ceramic's top, from which the height is taken, is at its highest O, and 0.21 Å above the bare face's. Of the atoms in its outer 1 Å, 2 of 4 O have risen by 0.13 to 0.24 Å and 2 of 2 Si have risen by 0.40 to 0.47 Å. The rest have kept their heights within 0.1 Å.", "The film wasn't laid on the reconstruction whose surface energy is given, but on a costlier one. On the lower one its height, its structure and any barrier could differ a good deal."], "why_null": "Values of work_of_adhesion_J_per_m2, work_to_part_J_per_m2, work_to_part_before_sides_relax_J_per_m2, work_to_part_by_PET_MAD_J_per_m2, given_back_as_sides_relax_J_per_m2 and contact_angle_degrees that aren't known to be sound are left out."}, "run_times": ["search of a film's placings with PET-MAD (80 atoms): 75 s on 16 vCPUs (AMD EPYC).", "r²SCAN+rVV10 relaxation of a slab, 5 runs (32 to 80 atoms): 25 to 253 s each on 16 vCPUs (AMD EPYC, Intel Xeon).", "r²SCAN+rVV10 levels of a slab (80 atoms): 78 s on 16 vCPUs (AMD EPYC)."]}